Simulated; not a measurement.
{"formula": "Al2SiTe", "space_group": "I-42d", "property": "point defect", "of": {"defect": "Si on Al's site"}, "method": {"name": "HSE06 supercell at one k-point, with the atoms held where r²SCAN+rVV10 left them after a search in PBEsol, and corrected for its size", "program": "VASP 6.6.1, with our DFT code for the band gap and the permittivities, and pydefect 0.10.1 for the correction"}, "notes": ["Charges from +1 to −1 were calculated, in a supercell of 48 atoms whose images lie 11.1 Å apart. There, at one mean-value k-point, away from Γ, VASP relaxed 13 defect structures with PBEsol, and then, with r²SCAN+rVV10, the best at each charge that the defect held. A relaxation stops, often at its first step in the second functional, once it is predicted to gain under 4 meV more in the first or 8 meV in the second, and that gain is counted. One that runs out of steps may have up to 50 meV left. The size correction (after Kumagai and Oba) uses a static permittivity of 11.5 to 12.1 by axis.", "Only the nearest neighbours are listed, so longer bonds may be left out.", "The remaining notes are on the crystal's structure and ground state.", "The gap in r²SCAN+rVV10 is typically 20 to 30% too narrow, by our tests.", "With spin–orbit coupling a gap in r²SCAN+rVV10 is usually too narrow, so it needn't be nearer the real one than the gap without."], "values": {"host_band_gap_eV": 1.58, "stable_charges": [1, -1], "further_charges_may_be_stable": true, "transition_levels": [{"charges": "+1/-1", "above_valence_band_eV": 1.32, "below_conduction_band_eV": 0.26}]}, "structure": {"cell": {"a": 5.941, "c": 11.883}, "sites": [["Al", "8d", 0.2047, 0.25, 0.125], ["Si", "4a", 0, 0, 0], ["Te", "4b", 0, 0, 0.5]], "relaxed_in": "r²SCAN+rVV10", "starting_structure": "a calculated one from the Alexandria database"}, "ground_state": {"method": "r²SCAN+rVV10", "program": "our DFT code", "energy_above_hull_meV_per_atom": 41, "magnetic_order": "none"}, "notes_on_the_results": {"notes": ["VASP then ran HSE06 on three of the defect's structures and on the perfect cell, with the atoms held. Those are the states that were stable in r²SCAN or might become so, and the hybrid hasn't tested any other charge. The valence-band top is the perfect cell's highest level, moved by r²SCAN's step from its k-point to the true top, and the gap of 1.6 eV is HSE06's by our DFT code. These values leave out spin–orbit coupling, which narrows the ground state's gap by 0.12 eV.", "As the Fermi level rises through the gap, the defect's charge goes from +1 to −1. (+1/−1) lies 1.32 eV above the valence-band top and 0.26 eV below the conduction-band bottom. It takes more than one electron at once, but there the charge 0 lies 0.06 eV higher, so near that a negative U isn't shown.", "Counting from the valence-band top, the study from r²SCAN+rVV10's energies, in the same gap, has (+1/−1) at 1.26 eV.", "At a charge of +1, it has 2 Si at 2.35 Å and 2 Te at 2.66 Å, where Al had 2 Si at 2.43 Å and 2 Te at 2.74 Å. At a charge of −1, it has 2 Si at 2.35 Å, 1 Al at 2.65 Å and 1 Te at 2.69 Å, where Al had 2 Si at 2.43 Å and 2 Te at 2.74 Å (of which 1 Te is now 3.84 Å away), and lies 1.2 Å off the site."], "on_the_method": {"known_error": "This sort of defect wasn't checked systematically, but donors' levels deeper than 0.1 eV were 0.3 eV from measured ones on average, and anion vacancies' 0.5 eV."}}, "run_times": {"this_property": ["Our DFT code, r²SCAN single point, 2 runs (8 atoms): 4 s (75 k-points) and 9 s (200 k-points) on 4 vCPUs.", "Our DFT code, r²SCAN single point with band energies, 3 runs (8 atoms, 75 k-points): from 5 s (bands at 6 k-points) to 8 s (bands at 22 k-points) on 4 vCPUs, summing to 20 s.", "Our DFT code, HSE06 single point with band energies (8 atoms, 75 k-points, bands at 3 k-points): 58 s on 16 vCPUs (AMD EPYC).", "Our DFT code, r²SCAN single point with band energies (8 atoms, 5×5×5 k-mesh, bands at 4 k-points): 7 s on 4 vCPUs (AMD EPYC).", "Our DFT code, r²SCAN DFPT Γ-point phonons, permittivity and Born charges with their ground state (8 atoms, 147 k-points, 8×8×8 k-mesh for the density and further k-points of its own for the field's response): 28 s on 16 vCPUs (AMD EPYC).", "pydefect, finite-size charge corrections, 15 runs: 2 to 3 s each on 4 vCPUs, summing to 36 s.", "Its runs, timed or not, include those on the perfect crystal, and the semilocal search for the defect's structures."]}}